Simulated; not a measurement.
{"formula": "Ti6C4Sb", "space_group": "Cmcm", "property": "plasma frequency and Fermi velocity", "method": {"name": "r²SCAN", "program": "The DFT code and BoltzTraP2 26.3.1", "known_error": "In our tests on 28 metals, its plasma frequencies missed the measured ones by 13% in the median and were mostly too high, most of all in the magnets Fe and FeSn, at 1.7 and 2.6 times the measured."}, "notes": ["BoltzTraP2 interpolated the bands from 969 irreducible k-points. The sums over the Fermi surface are at 300 K, without spin–orbit coupling. The plasma frequency is Drude's, unscreened. All electrons are taken to have one mean free path λ, which isn't calculated. Correlations that make electrons heavier are left out."], "structure": {"cell": {"a": 3.181, "b": 10.448, "c": 16.55}, "sites": [["Ti", "4a", 0, 0, 0], ["Ti", "4c", 0, 0.1269, 0.25], ["Ti", "8f", 0, 0.275, 0.575], ["Ti", "8f", 0, 0.4676, 0.1431], ["C", "8f", 0, 0.0916, 0.1201], ["C", "8f", 0, 0.3607, 0.0393], ["Sb", "4c", 0, 0.8352, 0.25]], "relaxed_in": "r²SCAN", "starting_structure": "a calculated one from the Alexandria database"}, "values": {"plasma_frequency_eV": 2.62, "rms_fermi_velocity_1e5_m_per_s": 3.45, "resistivity_times_mean_free_path_1e-16_ohm_m2": 25.8, "lowest_plasma_frequency_eV": 1.97, "highest_plasma_frequency_eV": 3.3, "resistivity_times_mean_free_path_along_best_axis_1e-16_ohm_m2": 16.0, "resistivity_times_mean_free_path_along_worst_axis_1e-16_ohm_m2": 47.8}, "ground_state": {"method": "r²SCAN", "program": "dft", "energy_above_hull_meV_per_atom": 20, "magnetic_order": "none"}, "notes_on_the_results": {"notes": ["The plasma frequency is 3.30 eV along a, 2.42 along b and 1.97 along c, with a root mean square of 2.62. On their own k-mesh, these sums have 0.28 states per eV and atom at the Fermi level.", "The resistivity times λ is 16.0 × 10⁻¹⁶ Ω m² along a, 30.4 along b and 47.8 along c, with a harmonic mean of 25.8."]}, "run_times": {"this_property": ["r²SCAN single point with band energies, 7 runs (22 atoms, 160 k-points): from 16 s (bands at 72 k-points) to 78 s (bands at 969 k-points) on 16 vCPUs (AMD EPYC), summing to 5.4 min.", "BoltzTraP2, band interpolation and Boltzmann transport, 4 runs (22 atoms, 9 bands): from 3 s (72 irreducible k-points) to 8 s (969 irreducible k-points) on 4 vCPUs (AMD EPYC), summing to 19 s.", "Together these used 88 vCPU-minutes."]}}